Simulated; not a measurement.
{"material": "amorphous Be₀.₇Ta₀.₃O₀.₈₈N₀.₃₈ on 4H-SiC", "family": "amorphous insulators on GaN and silicon carbide", "design": {"channel": "4H-SiC", "host": "Be", "guest": "Ta", "share": 0.3, "nitrogen": 0.3}, "what": "one periodic stack of amorphous Be₀.₇Ta₀.₃O₀.₈₈N₀.₃₈ and 4H-SiC(0001), with two interfaces", "formula": "Be38Ta16C120H24N24O54Si120", "method": "Quenched from the melt with the learned potential PET-MAD, and partly relaxed in r²SCAN with the channel's inner planes held. The barriers use this stack's line-up, HSE06 edges for the channel, and dielectric-dependent PBE0 edges for the vibrating glass. The channel is two mirrored halves, whose backs are capped with hydrogen and face each other across a gap.", "check_against_measurements": {"summary": "Barriers for holes were compared with 18 photoemission values from three groups, mostly of simple oxides on GaN. A change of insulator within one group's values was 0.63 eV off, against 1.03 eV for predicting no change, but among the metal oxides alone it was hardly better than predicting no change. Barriers for electrons failed the same check (1.6 eV off, no better than no change), and oxynitrides, the interface's own dipole and the other properties are unchecked.", "properties": {"barrier for holes": {"bar": "missed, with an error in a change of 0.63 eV, where 0.5 was allowed and predicting no change gives 1.03", "least_change_taken_as_resolved": "0.65 eV"}}, "failed": {"barrier for electrons": "an error in a change of 1.63 eV, against a bar of 0.50 and 1.60 for predicting no change"}}, "known_limit": "Against 12 measured cases on GaN and SiC, ten of this method's conduction edges were within about 0.8 eV, as often high as low. MgO's was about 3 eV too low, and that of an oxide of Al and Ti 1.5 eV too high. So a change in the barrier for electrons between insulators was no better than predicting none.", "caveats": ["By our own rule, a cell is partly crystallised if its cations' strongest Bragg peak is over half a perfect crystal's. Glassy ones have 0.15 to 0.4 of it, and some lie between.", "The hybrid's gaps of these glasses can miss those of real films by about 2 eV either way. Silica's is 9.9 eV against a measured 8.9 (Afanas'ev and Stesmans, 2000), and MgO's barriers on GaN are 2.3 eV for holes and 0.1 for electrons, against a measured 1.2 and 2.8 (Supardan and colleagues, 2019)."], "quench_ps": 14.1, "partly_crystallised": false, "strongest_bragg_peak_of_the_cations": 0.238, "barriers_ev": {"electrons": 0.261, "holes": 1.31}, "r2scan_gap_at_one_k_point_ev": 2.341, "largest_force_left_ev_angstrom": 0.08, "structure_from_learned_potential": {"lattice_angstrom": [[9.228, 5.328, 0.0], [-9.228, 5.328, 0.0], [0.0, 0.0, 44.764]], "sites_fractional": [["Si", 0.9959, 0.5036, 0.6091], ["Si", 0.1678, 0.8355, 0.6111], ["Si", 0.9994, 0.0, 0.6139], ["Si", 0.1618, 0.3417, 0.6145], ["Si", 0.3337, 0.6732, 0.611], ["Si", 0.3238, 0.1659, 0.6129], ["Si", 0.5085, 0.5083, 0.613], ["Si", 0.6702, 0.8396, 0.6139], ["Si", 0.4956, 0.0018, 0.6111], ["Si", 0.6535, 0.3245, 0.6134], ["Si", 0.834, 0.6686, 0.6111], ["Si", 0.8356, 0.1709, 0.6103], ["C", 0.1656, 0.6692, 0.5971], ["C", 0.3308, 0.0036, 0.5972], ["C", 0.1613, 0.1717, 0.5995], ["C", 0.336, 0.5045, 0.6], ["C", 0.5018, 0.8374, 0.5985], ["C", 0.4938, 0.3337, 0.5991], ["C", 0.6699, 0.6738, 0.5981], ["C", 0.8347, 0.002, 0.5984], ["C", 0.6641, 0.1668, 0.5982], ["C", 0.8239, 0.4963, 0.5984], ["C", 0.0008, 0.8347, 0.598], ["C", 0.9997, 0.3389, 0.5967], ["Si", 0.1667, 0.6672, 0.5553], ["Si", 0.3327, 0.0009, 0.5556], ["Si", 0.1654, 0.1678, 0.5568], ["Si", 0.3338, 0.5002, 0.5567], ["Si", 0.5009, 0.834, 0.556], ["Si", 0.4986, 0.3332, 0.5564], ["Si", 0.6672, 0.6683, 0.556], ["Si", 0.8338, 0.9998, 0.5562], ["Si", 0.666, 0.1669, 0.5559], ["Si", 0.8307, 0.4986, 0.5558], ["Si", 0.0002, 0.834, 0.5559], ["Si", 0.0005, 0.334, 0.5554], ["C", 0.1667, 0.5, 0.542], ["C", 0.3333, 0.8333, 0.542], ["C", 0.1667, 1.0, 0.542], ["C", 0.3333, 0.3333, 0.542], ["C", 0.5, 0.6667, 0.542], ["C", 0.5, 0.1667, 0.542], ["C", 0.6667, 0.5, 0.542], ["C", 0.8333, 0.8333, 0.542], ["C", 0.6667, 1.0, 0.542], ["C", 0.8333, 0.3333, 0.542], ["C", 0.0, 0.6667, 0.542], ["C", 0.0, 0.1667, 0.542], ["Si", 0.1667, 0.5, 0.4997], ["Si", 0.3333, 0.8333, 0.4997], ["Si", 0.1667, 1.0, 0.4997], ["Si", 0.3333, 0.3333, 0.4997], ["Si", 0.5, 0.6667, 0.4997], ["Si", 0.5, 0.1667, 0.4997], ["Si", 0.6667, 0.5, 0.4997], ["Si", 0.8333, 0.8333, 0.4997], ["Si", 0.6667, 1.0, 0.4997], ["Si", 0.8333, 0.3333, 0.4997], ["Si", 0.0, 0.6667, 0.4997], ["Si", 0.0, 0.1667, 0.4997], ["C", 0.1667, 0.6667, 0.4856], ["C", 0.3333, 0.0, 0.4856], ["C", 0.1667, 0.1667, 0.4856], ["C", 0.3333, 0.5, 0.4856], ["C", 0.5, 0.8333, 0.4856], ["C", 0.5, 0.3333, 0.4856], ["C", 0.6667, 0.6667, 0.4856], ["C", 0.8333, 0.0, 0.4856], ["C", 0.6667, 0.1667, 0.4856], ["C", 0.8333, 0.5, 0.4856], ["C", 0.0, 0.8333, 0.4856], ["C", 0.0, 0.3333, 0.4856], ["Si", 0.1667, 0.6667, 0.4434], ["Si", 0.3333, 0.0, 0.4434], ["Si", 0.1667, 0.1667, 0.4434], ["Si", 0.3333, 0.5, 0.4434], ["Si", 0.5, 0.8333, 0.4434], ["Si", 0.5, 0.3333, 0.4434], ["Si", 0.6667, 0.6667, 0.4434], ["Si", 0.8333, 0.0, 0.4434], ["Si", 0.6667, 0.1667, 0.4434], ["Si", 0.8333, 0.5, 0.4434], ["Si", 0.0, 0.8333, 0.4434], ["Si", 0.0, 0.3333, 0.4434], ["C", 1.0, 0.5, 0.4295], ["C", 0.1667, 0.8333, 0.4295], ["C", 0.0, 0.0, 0.4295], ["C", 0.1667, 0.3333, 0.4295], ["C", 0.3333, 0.6667, 0.4295], ["C", 0.3333, 0.1667, 0.4295], ["C", 0.5, 0.5, 0.4295], ["C", 0.6667, 0.8333, 0.4295], ["C", 0.5, 1.0, 0.4295], ["C", 0.6667, 0.3333, 0.4295], ["C", 0.8333, 0.6667, 0.4295], ["C", 0.8333, 0.1667, 0.4295], ["Si", 1.0, 0.5, 0.3872], ["Si", 0.1667, 0.8333, 0.3872], ["Si", 0.0, 0.0, 0.3872], ["Si", 0.1667, 0.3333, 0.3872], ["Si", 0.3333, 0.6667, 0.3872], ["Si", 0.3333, 0.1667, 0.3872], ["Si", 0.5, 0.5, 0.3872], ["Si", 0.6667, 0.8333, 0.3872], ["Si", 0.5, 1.0, 0.3872], ["Si", 0.6667, 0.3333, 0.3872], ["Si", 0.8333, 0.6667, 0.3872], ["Si", 0.8333, 0.1667, 0.3872], ["C", 0.1667, 0.6667, 0.3731], ["C", 0.3333, 0.0, 0.3731], ["C", 0.1667, 0.1667, 0.3731], ["C", 0.3333, 0.5, 0.3731], ["C", 0.5, 0.8333, 0.3731], ["C", 0.5, 0.3333, 0.3731], ["C", 0.6667, 0.6667, 0.3731], ["C", 0.8333, 0.0, 0.3731], ["C", 0.6667, 0.1667, 0.3731], ["C", 0.8333, 0.5, 0.3731], ["C", 0.0, 0.8333, 0.3731], ["C", 0.0, 0.3333, 0.3731], ["H", 0.1667, 0.6667, 0.3492], ["H", 0.3333, 0.0, 0.3492], ["H", 0.1667, 0.1667, 0.3492], ["H", 0.3333, 0.5, 0.3492], ["H", 0.5, 0.8333, 0.3492], ["H", 0.5, 0.3333, 0.3492], ["H", 0.6667, 0.6667, 0.3492], ["H", 0.8333, 0.0, 0.3492], ["H", 0.6667, 0.1667, 0.3492], ["H", 0.8333, 0.5, 0.3492], ["H", 0.0, 0.8333, 0.3492], ["H", 0.0, 0.3333, 0.3492], ["Si", 0.998, 0.4998, 0.0039], ["Si", 0.1636, 0.832, 0.9987], ["Si", 0.0057, 0.0065, 0.0001], ["Si", 0.1666, 0.3411, 0.9991], ["Si", 0.3363, 0.6698, 0.9991], ["Si", 0.3355, 0.1717, 0.9984], ["Si", 0.5055, 0.5029, 0.0003], ["Si", 0.6733, 0.8411, 0.9991], ["Si", 0.4962, 0.9998, 0.9996], ["Si", 0.6683, 0.3363, 0.0005], ["Si", 0.8338, 0.6648, 0.998], ["Si", 0.837, 0.1704, 0.9997], ["C", 0.1686, 0.669, 0.014], ["C", 0.3304, 0.001, 0.0132], ["C", 0.1705, 0.1733, 0.0131], ["C", 0.3371, 0.5031, 0.0135], ["C", 0.5032, 0.837, 0.0131], ["C", 0.5009, 0.3342, 0.0143], ["C", 0.6702, 0.6716, 0.0129], ["C", 0.8378, 0.0045, 0.0142], ["C", 0.6664, 0.1667, 0.0127], ["C", 0.8317, 0.5017, 0.0156], ["C", 0.9992, 0.8346, 0.0129], ["C", 0.0004, 0.3339, 0.0156], ["Si", 0.1676, 0.6677, 0.0563], ["Si", 0.3325, 0.0002, 0.0558], ["Si", 0.1676, 0.1681, 0.0558], ["Si", 0.3339, 0.5004, 0.0559], ["Si", 0.5007, 0.8339, 0.0558], ["Si", 0.4997, 0.3331, 0.0562], ["Si", 0.6676, 0.6678, 0.0557], ["Si", 0.8342, 0.0007, 0.0562], ["Si", 0.6666, 0.1666, 0.0558], ["Si", 0.8325, 0.5005, 0.0569], ["Si", 0.9996, 0.8333, 0.0556], ["Si", 0.0001, 0.3327, 0.0569], ["C", 0.1667, 0.5, 0.0702], ["C", 0.3333, 0.8333, 0.0702], ["C", 0.1667, 1.0, 0.0702], ["C", 0.3333, 0.3333, 0.0702], ["C", 0.5, 0.6667, 0.0702], ["C", 0.5, 0.1667, 0.0702], ["C", 0.6667, 0.5, 0.0702], ["C", 0.8333, 0.8333, 0.0702], ["C", 0.6667, 1.0, 0.0702], ["C", 0.8333, 0.3333, 0.0702], ["C", 0.0, 0.6667, 0.0702], ["C", 0.0, 0.1667, 0.0702], ["Si", 0.1667, 0.5, 0.1125], ["Si", 0.3333, 0.8333, 0.1125], ["Si", 0.1667, 1.0, 0.1125], ["Si", 0.3333, 0.3333, 0.1125], ["Si", 0.5, 0.6667, 0.1125], ["Si", 0.5, 0.1667, 0.1125], ["Si", 0.6667, 0.5, 0.1125], ["Si", 0.8333, 0.8333, 0.1125], ["Si", 0.6667, 1.0, 0.1125], ["Si", 0.8333, 0.3333, 0.1125], ["Si", 0.0, 0.6667, 0.1125], ["Si", 0.0, 0.1667, 0.1125], ["C", 0.1667, 0.6667, 0.1266], ["C", 0.3333, 0.0, 0.1266], ["C", 0.1667, 0.1667, 0.1266], ["C", 0.3333, 0.5, 0.1266], ["C", 0.5, 0.8333, 0.1266], ["C", 0.5, 0.3333, 0.1266], ["C", 0.6667, 0.6667, 0.1266], ["C", 0.8333, 0.0, 0.1266], ["C", 0.6667, 0.1667, 0.1266], ["C", 0.8333, 0.5, 0.1266], ["C", 0.0, 0.8333, 0.1266], ["C", 0.0, 0.3333, 0.1266], ["Si", 0.1667, 0.6667, 0.1688], ["Si", 0.3333, 0.0, 0.1688], ["Si", 0.1667, 0.1667, 0.1688], ["Si", 0.3333, 0.5, 0.1688], ["Si", 0.5, 0.8333, 0.1688], ["Si", 0.5, 0.3333, 0.1688], ["Si", 0.6667, 0.6667, 0.1688], ["Si", 0.8333, 0.0, 0.1688], ["Si", 0.6667, 0.1667, 0.1688], ["Si", 0.8333, 0.5, 0.1688], ["Si", 0.0, 0.8333, 0.1688], ["Si", 0.0, 0.3333, 0.1688], ["C", 1.0, 0.5, 0.1827], ["C", 0.1667, 0.8333, 0.1827], ["C", 0.0, 0.0, 0.1827], ["C", 0.1667, 0.3333, 0.1827], ["C", 0.3333, 0.6667, 0.1827], ["C", 0.3333, 0.1667, 0.1827], ["C", 0.5, 0.5, 0.1827], ["C", 0.6667, 0.8333, 0.1827], ["C", 0.5, 1.0, 0.1827], ["C", 0.6667, 0.3333, 0.1827], ["C", 0.8333, 0.6667, 0.1827], ["C", 0.8333, 0.1667, 0.1827], ["Si", 1.0, 0.5, 0.225], ["Si", 0.1667, 0.8333, 0.225], ["Si", 0.0, 0.0, 0.225], ["Si", 0.1667, 0.3333, 0.225], ["Si", 0.3333, 0.6667, 0.225], ["Si", 0.3333, 0.1667, 0.225], ["Si", 0.5, 0.5, 0.225], ["Si", 0.6667, 0.8333, 0.225], ["Si", 0.5, 1.0, 0.225], ["Si", 0.6667, 0.3333, 0.225], ["Si", 0.8333, 0.6667, 0.225], ["Si", 0.8333, 0.1667, 0.225], ["C", 0.1667, 0.6667, 0.2391], ["C", 0.3333, 0.0, 0.2391], ["C", 0.1667, 0.1667, 0.2391], ["C", 0.3333, 0.5, 0.2391], ["C", 0.5, 0.8333, 0.2391], ["C", 0.5, 0.3333, 0.2391], ["C", 0.6667, 0.6667, 0.2391], ["C", 0.8333, 0.0, 0.2391], ["C", 0.6667, 0.1667, 0.2391], ["C", 0.8333, 0.5, 0.2391], ["C", 0.0, 0.8333, 0.2391], ["C", 0.0, 0.3333, 0.2391], ["H", 0.1667, 0.6667, 0.263], ["H", 0.3333, 0.0, 0.263], ["H", 0.1667, 0.1667, 0.263], ["H", 0.3333, 0.5, 0.263], ["H", 0.5, 0.8333, 0.263], ["H", 0.5, 0.3333, 0.263], ["H", 0.6667, 0.6667, 0.263], ["H", 0.8333, 0.0, 0.263], ["H", 0.6667, 0.1667, 0.263], ["H", 0.8333, 0.5, 0.263], ["H", 0.0, 0.8333, 0.263], ["H", 0.0, 0.3333, 0.263], ["O", 0.6018, 0.8416, 0.8289], ["Be", 0.5648, 0.4065, 0.6679], ["Be", 0.1832, 0.3434, 0.6858], ["O", 0.3263, 0.6903, 0.6478], ["Be", 0.1389, 0.4295, 0.7989], ["Be", 0.5165, 0.3478, 0.9502], ["O", 0.4315, 0.1348, 0.697], ["N", 0.3629, 0.853, 0.7003], ["O", 0.8024, 0.9044, 0.7037], ["Be", 0.8574, 0.0171, 0.9515], ["Be", 0.8811, 0.1169, 0.8266], ["O", 0.7798, 0.4224, 0.7997], ["O", 0.7056, 0.8721, 0.9628], ["O", 0.4756, 0.9943, 0.6477], ["N", 0.8164, 0.0545, 0.7907], ["N", 0.5412, 0.5491, 0.8604], ["O", 0.7064, 0.4887, 0.6903], ["Ta", 0.7697, 0.04, 0.6773], ["N", 0.3421, 0.6734, 0.9611], ["Be", 0.6748, 0.6022, 0.9433], ["Be", 0.9669, 0.917, 0.8374], ["O", 0.9086, 0.458, 0.9187], ["Be", 0.8974, 0.45, 0.7735], ["Be", 0.3119, 0.1985, 0.6827], ["N", 0.3436, 0.1785, 0.9589], ["O", 0.2417, 0.6559, 0.7612], ["N", 0.85, 0.1859, 0.648], ["Ta", 0.9871, 0.3408, 0.94], ["Ta", 0.8875, 0.4321, 0.8368], ["O", 0.0828, 0.2793, 0.7846], ["Be", 0.6714, 0.8436, 0.927], ["N", 0.5993, 0.561, 0.7986], ["O", 0.1789, 0.8277, 0.7983], ["O", 0.3036, 0.5201, 0.8058], ["Be", 0.3976, 0.0706, 0.9463], ["O", 0.8697, 0.6298, 0.8353], ["Be", 0.0171, 0.7124, 0.8516], ["O", 0.3965, 0.2109, 0.8744], ["O", 0.4694, 0.9904, 0.9625], ["O", 0.9712, 0.4825, 0.9679], ["Be", 0.3532, 0.5939, 0.7714], ["O", 0.0112, 0.9816, 0.6501], ["Ta", 0.0163, 0.0176, 0.7138], ["Ta", 0.6033, 0.9402, 0.7872], ["Be", 0.3069, 0.9786, 0.7104], ["O", 0.0213, 0.2805, 0.9009], ["O", 0.2111, 0.6753, 0.9056], ["Be", 0.9971, 0.7473, 0.9444], ["O", 0.5515, 0.5264, 0.6489], ["O", 0.9229, 0.1604, 0.7078], ["N", 0.0317, 0.0354, 0.755], ["O", 0.7131, 0.3675, 0.8608], ["O", 0.5815, 0.9597, 0.7467], ["O", 0.5833, 0.6187, 0.7099], ["N", 0.2727, 0.5182, 0.6989], ["Be", 0.5208, 0.9611, 0.7162], ["Be", 0.4084, 0.5013, 0.715], ["O", 0.653, 0.6896, 0.9179], ["O", 0.9009, 0.3797, 0.6925], ["Be", 0.1673, 0.094, 0.9438], ["O", 0.0082, 0.7422, 0.91], ["O", 0.8899, 0.2619, 0.835], ["O", 0.4959, 0.033, 0.7991], ["Be", 0.1525, 0.186, 0.7753], ["N", 0.1604, 0.3677, 0.961], ["Be", 0.9721, 0.6991, 0.7319], ["O", 0.5825, 0.4111, 0.9172], ["N", 0.8344, 0.6442, 0.9592], ["O", 0.0552, 0.8685, 0.8579], ["Be", 0.2613, 0.541, 0.6637], ["Ta", 0.5616, 0.3879, 0.8766], ["O", 0.1726, 0.2028, 0.6977], ["Ta", 0.9873, 0.0953, 0.8906], ["O", 0.6118, 0.2943, 0.6501], ["Be", 0.212, 0.6313, 0.8716], ["O", 0.5252, 0.4977, 0.9635], ["Be", 0.0646, 0.8808, 0.8926], ["N", 0.0481, 0.5824, 0.8615], ["Be", 0.3027, 0.0897, 0.8968], ["Be", 0.9713, 0.3505, 0.6615], ["O", 0.2957, 0.139, 0.6492], ["Be", 0.6348, 0.5051, 0.7205], ["Be", 0.9082, 0.9693, 0.7823], ["O", 0.313, 0.9853, 0.7457], ["Ta", 0.9145, 0.5683, 0.6815], ["Ta", 0.4905, 0.6418, 0.8247], ["N", 0.6894, 0.8514, 0.6528], ["O", 0.6675, 0.3484, 0.9636], ["O", 0.8435, 0.666, 0.6482], ["O", 0.6311, 0.0795, 0.6934], ["N", 0.9473, 0.0484, 0.8498], ["N", 0.0656, 0.6436, 0.7105], ["N", 0.9373, 0.6328, 0.7649], ["Be", 0.1512, 0.971, 0.6612], ["O", 0.357, 0.9997, 0.9149], ["O", 0.8895, 0.3175, 0.7538], ["Be", 0.5386, 0.1334, 0.671], ["O", 0.8969, 0.847, 0.8041], ["Ta", 0.8082, 0.6335, 0.7966], ["O", 0.4361, 0.3575, 0.6925], ["O", 0.1492, 0.8223, 0.9618], ["O", 0.3574, 0.6447, 0.8597], ["O", 0.9859, 0.5063, 0.6462], ["Be", 0.1129, 0.6692, 0.7831], ["Be", 0.3405, 0.8446, 0.6627], ["N", 0.5182, 0.8277, 0.9098], ["N", 0.3713, 0.4726, 0.7507], ["Ta", 0.4794, 0.6372, 0.8939], ["Ta", 0.3606, 0.8153, 0.931], ["N", 0.3034, 0.1912, 0.7874], ["O", 0.1619, 0.9706, 0.697], ["N", 0.8957, 0.7376, 0.7046], ["N", 0.8535, 0.1717, 0.9608], ["O", 0.8292, 0.979, 0.9157], ["O", 0.0142, 0.0239, 0.9626], ["O", 0.5006, 0.7338, 0.7815], ["Ta", 0.7313, 0.718, 0.6807], ["Be", 0.0215, 0.6025, 0.9007], ["Ta", 0.3161, 0.0128, 0.7852], ["Be", 0.8335, 0.4832, 0.9495], ["Be", 0.8988, 0.2899, 0.7204], ["Be", 0.9219, 0.216, 0.7741], ["O", 0.0429, 0.5058, 0.7997], ["O", 0.3416, 0.4909, 0.9155], ["Ta", 0.4587, 0.3907, 0.7733], ["Ta", 0.2461, 0.6655, 0.7189], ["Be", 0.4831, 0.2733, 0.7158], ["N", 0.5724, 0.371, 0.7433], ["Be", 0.2987, 0.5122, 0.9475], ["N", 0.1484, 0.3763, 0.6519], ["N", 0.1354, 0.0534, 0.9063], ["O", 0.1838, 0.8442, 0.6482]]}, "structure_after_r2scan": {"lattice_angstrom": [[9.228, 5.328, 0.0], [-9.228, 5.328, 0.0], [0.0, 0.0, 44.764]], "sites_fractional": [["Si", 0.9958, 0.4992, 0.6093], ["Si", 0.1681, 0.8317, 0.6111], ["Si", 0.9998, 0.9959, 0.6141], ["Si", 0.1614, 0.3361, 0.6147], ["Si", 0.3328, 0.6683, 0.611], ["Si", 0.3242, 0.1619, 0.6132], ["Si", 0.5086, 0.504, 0.6132], ["Si", 0.6697, 0.8351, 0.6142], ["Si", 0.4952, 0.9976, 0.6112], ["Si", 0.6535, 0.3205, 0.6135], ["Si", 0.8347, 0.6648, 0.6114], ["Si", 0.8351, 0.1666, 0.6106], ["C", 0.1651, 0.6651, 0.5972], ["C", 0.3312, 0.0005, 0.5973], ["C", 0.1618, 0.1675, 0.5996], ["C", 0.336, 0.5005, 0.6002], ["C", 0.501, 0.8333, 0.5986], ["C", 0.494, 0.3302, 0.5992], ["C", 0.67, 0.6698, 0.5984], ["C", 0.8346, 0.9983, 0.5986], ["C", 0.6639, 0.1632, 0.5983], ["C", 0.8245, 0.4931, 0.5986], ["C", 0.0007, 0.831, 0.5981], ["C", 0.9994, 0.335, 0.5969], ["Si", 0.1664, 0.6666, 0.5553], ["Si", 0.3328, 0.0004, 0.5557], ["Si", 0.1654, 0.1671, 0.5568], ["Si", 0.3339, 0.4995, 0.5568], ["Si", 0.5009, 0.8334, 0.5561], ["Si", 0.4984, 0.3325, 0.5565], ["Si", 0.6674, 0.6678, 0.5562], ["Si", 0.8338, 0.9991, 0.5563], ["Si", 0.6659, 0.1663, 0.556], ["Si", 0.8306, 0.498, 0.556], ["Si", 0.0002, 0.8333, 0.556], ["Si", 0.0004, 0.3333, 0.5555], ["C", 0.1667, 0.5, 0.542], ["C", 0.3333, 0.8333, 0.542], ["C", 0.1667, 1.0, 0.542], ["C", 0.3333, 0.3333, 0.542], ["C", 0.5, 0.6667, 0.542], ["C", 0.5, 0.1667, 0.542], ["C", 0.6667, 0.5, 0.542], ["C", 0.8333, 0.8333, 0.542], ["C", 0.6667, 1.0, 0.542], ["C", 0.8333, 0.3333, 0.542], ["C", 0.0, 0.6667, 0.542], ["C", 0.0, 0.1667, 0.542], ["Si", 0.1667, 0.5, 0.4997], ["Si", 0.3333, 0.8333, 0.4997], ["Si", 0.1667, 1.0, 0.4997], ["Si", 0.3333, 0.3333, 0.4997], ["Si", 0.5, 0.6667, 0.4997], ["Si", 0.5, 0.1667, 0.4997], ["Si", 0.6667, 0.5, 0.4997], ["Si", 0.8333, 0.8333, 0.4997], ["Si", 0.6667, 1.0, 0.4997], ["Si", 0.8333, 0.3333, 0.4997], ["Si", 0.0, 0.6667, 0.4997], ["Si", 0.0, 0.1667, 0.4997], ["C", 0.1667, 0.6667, 0.4856], ["C", 0.3333, 0.0, 0.4856], ["C", 0.1667, 0.1667, 0.4856], ["C", 0.3333, 0.5, 0.4856], ["C", 0.5, 0.8333, 0.4856], ["C", 0.5, 0.3333, 0.4856], ["C", 0.6667, 0.6667, 0.4856], ["C", 0.8333, 0.0, 0.4856], ["C", 0.6667, 0.1667, 0.4856], ["C", 0.8333, 0.5, 0.4856], ["C", 0.0, 0.8333, 0.4856], ["C", 0.0, 0.3333, 0.4856], ["Si", 0.1667, 0.6667, 0.4434], ["Si", 0.3333, 0.0, 0.4434], ["Si", 0.1667, 0.1667, 0.4434], ["Si", 0.3333, 0.5, 0.4434], ["Si", 0.5, 0.8333, 0.4434], ["Si", 0.5, 0.3333, 0.4434], ["Si", 0.6667, 0.6667, 0.4434], ["Si", 0.8333, 0.0, 0.4434], ["Si", 0.6667, 0.1667, 0.4434], ["Si", 0.8333, 0.5, 0.4434], ["Si", 0.0, 0.8333, 0.4434], ["Si", 0.0, 0.3333, 0.4434], ["C", 1.0, 0.5, 0.4295], ["C", 0.1667, 0.8333, 0.4295], ["C", 0.0, 0.0, 0.4295], ["C", 0.1667, 0.3333, 0.4295], ["C", 0.3333, 0.6667, 0.4295], ["C", 0.3333, 0.1667, 0.4295], ["C", 0.5, 0.5, 0.4295], ["C", 0.6667, 0.8333, 0.4295], ["C", 0.5, 1.0, 0.4295], ["C", 0.6667, 0.3333, 0.4295], ["C", 0.8333, 0.6667, 0.4295], ["C", 0.8333, 0.1667, 0.4295], ["Si", 1.0, 0.5, 0.3872], ["Si", 0.1667, 0.8333, 0.3872], ["Si", 0.0, 0.0, 0.3872], ["Si", 0.1667, 0.3333, 0.3872], ["Si", 0.3333, 0.6667, 0.3872], ["Si", 0.3333, 0.1667, 0.3872], ["Si", 0.5, 0.5, 0.3872], ["Si", 0.6667, 0.8333, 0.3872], ["Si", 0.5, 1.0, 0.3872], ["Si", 0.6667, 0.3333, 0.3872], ["Si", 0.8333, 0.6667, 0.3872], ["Si", 0.8333, 0.1667, 0.3872], ["C", 0.1667, 0.6667, 0.3731], ["C", 0.3333, 0.0, 0.3731], ["C", 0.1667, 0.1667, 0.3731], ["C", 0.3333, 0.5, 0.3731], ["C", 0.5, 0.8333, 0.3731], ["C", 0.5, 0.3333, 0.3731], ["C", 0.6667, 0.6667, 0.3731], ["C", 0.8333, 0.0, 0.3731], ["C", 0.6667, 0.1667, 0.3731], ["C", 0.8333, 0.5, 0.3731], ["C", 0.0, 0.8333, 0.3731], ["C", 0.0, 0.3333, 0.3731], ["H", 0.1667, 0.6667, 0.3492], ["H", 0.3333, 0.0, 0.3492], ["H", 0.1667, 0.1667, 0.3492], ["H", 0.3333, 0.5, 0.3492], ["H", 0.5, 0.8333, 0.3492], ["H", 0.5, 0.3333, 0.3492], ["H", 0.6667, 0.6667, 0.3492], ["H", 0.8333, 0.0, 0.3492], ["H", 0.6667, 0.1667, 0.3492], ["H", 0.8333, 0.5, 0.3492], ["H", 0.0, 0.8333, 0.3492], ["H", 0.0, 0.3333, 0.3492], ["Si", 0.9976, 0.497, 0.0039], ["Si", 0.1636, 0.8301, 0.9991], ["Si", 0.0054, 0.0038, 0.0002], ["Si", 0.1662, 0.3392, 0.9993], ["Si", 0.3362, 0.6681, 0.9992], ["Si", 0.3347, 0.1681, 0.9984], ["Si", 0.5055, 0.5003, 0.0003], ["Si", 0.6728, 0.8379, 0.9992], ["Si", 0.4959, 0.9971, 0.9996], ["Si", 0.668, 0.3343, 0.0004], ["Si", 0.8354, 0.6629, 0.9986], ["Si", 0.8364, 0.1675, 0.9997], ["C", 0.1679, 0.6666, 0.014], ["C", 0.3309, 0.9989, 0.0134], ["C", 0.1699, 0.1712, 0.013], ["C", 0.3375, 0.5014, 0.0134], ["C", 0.5036, 0.8353, 0.0132], ["C", 0.5006, 0.3321, 0.0142], ["C", 0.67, 0.6692, 0.013], ["C", 0.8373, 0.0018, 0.0141], ["C", 0.6661, 0.1649, 0.0125], ["C", 0.8319, 0.4994, 0.0157], ["C", 0.9997, 0.8334, 0.0132], ["C", 0.9999, 0.3318, 0.0157], ["Si", 0.1673, 0.6671, 0.0562], ["Si", 0.3324, 0.9997, 0.0558], ["Si", 0.1675, 0.1679, 0.0557], ["Si", 0.334, 0.5, 0.0558], ["Si", 0.5008, 0.8336, 0.0558], ["Si", 0.4996, 0.3326, 0.0562], ["Si", 0.6675, 0.6673, 0.0557], ["Si", 0.8341, 0.0004, 0.0562], ["Si", 0.6665, 0.1662, 0.0557], ["Si", 0.8324, 0.5, 0.0569], ["Si", 0.9996, 0.833, 0.0558], ["Si", 0.9999, 0.3323, 0.0569], ["C", 0.1667, 0.5, 0.0702], ["C", 0.3333, 0.8333, 0.0702], ["C", 0.1667, 1.0, 0.0702], ["C", 0.3333, 0.3333, 0.0702], ["C", 0.5, 0.6667, 0.0702], ["C", 0.5, 0.1667, 0.0702], ["C", 0.6667, 0.5, 0.0702], ["C", 0.8333, 0.8333, 0.0702], ["C", 0.6667, 1.0, 0.0702], ["C", 0.8333, 0.3333, 0.0702], ["C", 0.0, 0.6667, 0.0702], ["C", 0.0, 0.1667, 0.0702], ["Si", 0.1667, 0.5, 0.1125], ["Si", 0.3333, 0.8333, 0.1125], ["Si", 0.1667, 1.0, 0.1125], ["Si", 0.3333, 0.3333, 0.1125], ["Si", 0.5, 0.6667, 0.1125], ["Si", 0.5, 0.1667, 0.1125], ["Si", 0.6667, 0.5, 0.1125], ["Si", 0.8333, 0.8333, 0.1125], ["Si", 0.6667, 1.0, 0.1125], ["Si", 0.8333, 0.3333, 0.1125], ["Si", 0.0, 0.6667, 0.1125], ["Si", 0.0, 0.1667, 0.1125], ["C", 0.1667, 0.6667, 0.1266], ["C", 0.3333, 0.0, 0.1266], ["C", 0.1667, 0.1667, 0.1266], ["C", 0.3333, 0.5, 0.1266], ["C", 0.5, 0.8333, 0.1266], ["C", 0.5, 0.3333, 0.1266], ["C", 0.6667, 0.6667, 0.1266], ["C", 0.8333, 0.0, 0.1266], ["C", 0.6667, 0.1667, 0.1266], ["C", 0.8333, 0.5, 0.1266], ["C", 0.0, 0.8333, 0.1266], ["C", 0.0, 0.3333, 0.1266], ["Si", 0.1667, 0.6667, 0.1688], ["Si", 0.3333, 0.0, 0.1688], ["Si", 0.1667, 0.1667, 0.1688], ["Si", 0.3333, 0.5, 0.1688], ["Si", 0.5, 0.8333, 0.1688], ["Si", 0.5, 0.3333, 0.1688], ["Si", 0.6667, 0.6667, 0.1688], ["Si", 0.8333, 0.0, 0.1688], ["Si", 0.6667, 0.1667, 0.1688], ["Si", 0.8333, 0.5, 0.1688], ["Si", 0.0, 0.8333, 0.1688], ["Si", 0.0, 0.3333, 0.1688], ["C", 1.0, 0.5, 0.1827], ["C", 0.1667, 0.8333, 0.1827], ["C", 0.0, 0.0, 0.1827], ["C", 0.1667, 0.3333, 0.1827], ["C", 0.3333, 0.6667, 0.1827], ["C", 0.3333, 0.1667, 0.1827], ["C", 0.5, 0.5, 0.1827], ["C", 0.6667, 0.8333, 0.1827], ["C", 0.5, 1.0, 0.1827], ["C", 0.6667, 0.3333, 0.1827], ["C", 0.8333, 0.6667, 0.1827], ["C", 0.8333, 0.1667, 0.1827], ["Si", 1.0, 0.5, 0.225], ["Si", 0.1667, 0.8333, 0.225], ["Si", 0.0, 0.0, 0.225], ["Si", 0.1667, 0.3333, 0.225], ["Si", 0.3333, 0.6667, 0.225], ["Si", 0.3333, 0.1667, 0.225], ["Si", 0.5, 0.5, 0.225], ["Si", 0.6667, 0.8333, 0.225], ["Si", 0.5, 1.0, 0.225], ["Si", 0.6667, 0.3333, 0.225], ["Si", 0.8333, 0.6667, 0.225], ["Si", 0.8333, 0.1667, 0.225], ["C", 0.1667, 0.6667, 0.2391], ["C", 0.3333, 0.0, 0.2391], ["C", 0.1667, 0.1667, 0.2391], ["C", 0.3333, 0.5, 0.2391], ["C", 0.5, 0.8333, 0.2391], ["C", 0.5, 0.3333, 0.2391], ["C", 0.6667, 0.6667, 0.2391], ["C", 0.8333, 0.0, 0.2391], ["C", 0.6667, 0.1667, 0.2391], ["C", 0.8333, 0.5, 0.2391], ["C", 0.0, 0.8333, 0.2391], ["C", 0.0, 0.3333, 0.2391], ["H", 0.1667, 0.6667, 0.263], ["H", 0.3333, 0.0, 0.263], ["H", 0.1667, 0.1667, 0.263], ["H", 0.3333, 0.5, 0.263], ["H", 0.5, 0.8333, 0.263], ["H", 0.5, 0.3333, 0.263], ["H", 0.6667, 0.6667, 0.263], ["H", 0.8333, 0.0, 0.263], ["H", 0.6667, 0.1667, 0.263], ["H", 0.8333, 0.5, 0.263], ["H", 0.0, 0.8333, 0.263], ["H", 0.0, 0.3333, 0.263], ["O", 0.5981, 0.8253, 0.8291], ["Be", 0.5655, 0.3989, 0.6679], ["Be", 0.1817, 0.3313, 0.686], ["O", 0.3255, 0.6813, 0.648], ["Be", 0.1381, 0.4112, 0.7993], ["Be", 0.5131, 0.3403, 0.9496], ["O", 0.4305, 0.1241, 0.6976], ["N", 0.3655, 0.8427, 0.7], ["O", 0.8063, 0.8956, 0.7033], ["Be", 0.8576, 0.0106, 0.9514], ["Be", 0.8802, 0.0996, 0.8265], ["O", 0.7813, 0.406, 0.8001], ["O", 0.7058, 0.8635, 0.9627], ["O", 0.4765, 0.9872, 0.6479], ["N", 0.8159, 0.0362, 0.7908], ["N", 0.5382, 0.5314, 0.8603], ["O", 0.7068, 0.4808, 0.6904], ["Ta", 0.7714, 0.0329, 0.6773], ["N", 0.345, 0.6717, 0.9612], ["Be", 0.6803, 0.6111, 0.946], ["Be", 0.9686, 0.9006, 0.8373], ["O", 0.9063, 0.4513, 0.9186], ["Be", 0.9011, 0.4338, 0.7742], ["Be", 0.3152, 0.1905, 0.6833], ["N", 0.3415, 0.1716, 0.959], ["O", 0.2433, 0.6398, 0.7612], ["N", 0.849, 0.1789, 0.6483], ["Ta", 0.9854, 0.334, 0.9398], ["Ta", 0.8875, 0.4152, 0.8377], ["O", 0.0815, 0.2592, 0.7859], ["Be", 0.6731, 0.8347, 0.9264], ["N", 0.6003, 0.5417, 0.7994], ["O", 0.1798, 0.81, 0.7993], ["O", 0.3034, 0.5028, 0.8058], ["Be", 0.3935, 0.0616, 0.9462], ["O", 0.8741, 0.6142, 0.835], ["Be", 0.0233, 0.6995, 0.8506], ["O", 0.3878, 0.1869, 0.8702], ["O", 0.4682, 0.9844, 0.9626], ["O", 0.9678, 0.475, 0.968], ["Be", 0.3543, 0.5765, 0.7714], ["O", 0.0121, 0.9763, 0.6503], ["Ta", 0.0182, 0.0054, 0.7138], ["Ta", 0.6032, 0.922, 0.787], ["Be", 0.3059, 0.9643, 0.7104], ["O", 0.0213, 0.2692, 0.9014], ["O", 0.2136, 0.6658, 0.9057], ["Be", 0.9995, 0.7438, 0.9447], ["O", 0.5507, 0.5185, 0.6493], ["O", 0.9246, 0.1511, 0.7076], ["N", 0.0303, 0.019, 0.755], ["O", 0.7142, 0.3523, 0.8614], ["O", 0.5816, 0.9415, 0.7464], ["O", 0.5841, 0.6093, 0.7106], ["N", 0.2745, 0.5071, 0.6989], ["Be", 0.5219, 0.95, 0.7162], ["Be", 0.4086, 0.4845, 0.7146], ["O", 0.6564, 0.68, 0.9177], ["O", 0.9, 0.3701, 0.6932], ["Be", 0.1667, 0.0848, 0.9437], ["O", 0.0109, 0.7339, 0.9104], ["O", 0.89, 0.2448, 0.8356], ["O", 0.4963, 0.0154, 0.7987], ["Be", 0.1527, 0.1682, 0.7757], ["N", 0.159, 0.3675, 0.9613], ["Be", 0.9749, 0.6854, 0.7325], ["O", 0.5591, 0.3778, 0.9153], ["N", 0.8372, 0.6427, 0.9598], ["O", 0.0584, 0.8539, 0.8576], ["Be", 0.2624, 0.531, 0.6637], ["Ta", 0.5529, 0.3633, 0.8751], ["O", 0.1762, 0.1928, 0.6985], ["Ta", 0.9872, 0.0844, 0.8902], ["O", 0.6113, 0.2873, 0.6504], ["Be", 0.2137, 0.6178, 0.8721], ["O", 0.5281, 0.4952, 0.9633], ["Be", 0.0653, 0.8697, 0.8922], ["N", 0.0498, 0.5688, 0.862], ["Be", 0.3003, 0.0766, 0.8951], ["Be", 0.9717, 0.3425, 0.6615], ["O", 0.2971, 0.134, 0.6496], ["Be", 0.6364, 0.4965, 0.7206], ["Be", 0.9065, 0.95, 0.7824], ["O", 0.3105, 0.9633, 0.7459], ["Ta", 0.9138, 0.5564, 0.6818], ["Ta", 0.4892, 0.6251, 0.8248], ["N", 0.6908, 0.845, 0.6532], ["O", 0.6675, 0.3468, 0.9634], ["O", 0.8455, 0.66, 0.6487], ["O", 0.6323, 0.0713, 0.6938], ["N", 0.9458, 0.0304, 0.8498], ["N", 0.0696, 0.6361, 0.7099], ["N", 0.9428, 0.6157, 0.7652], ["Be", 0.1513, 0.9627, 0.6612], ["O", 0.3572, 0.9924, 0.9147], ["O", 0.8934, 0.3028, 0.7543], ["Be", 0.5386, 0.1235, 0.6712], ["O", 0.8981, 0.8292, 0.8042], ["Ta", 0.81, 0.6141, 0.7965], ["O", 0.4391, 0.3496, 0.6934], ["O", 0.1494, 0.8217, 0.9623], ["O", 0.3576, 0.6301, 0.86], ["O", 0.9864, 0.4972, 0.6465], ["Be", 0.1128, 0.6521, 0.7833], ["Be", 0.3423, 0.8357, 0.6627], ["N", 0.5208, 0.8172, 0.9094], ["N", 0.3714, 0.455, 0.7508], ["Ta", 0.4814, 0.624, 0.8939], ["Ta", 0.3648, 0.8097, 0.9302], ["N", 0.3036, 0.1732, 0.7872], ["O", 0.1613, 0.9562, 0.6971], ["N", 0.8927, 0.725, 0.7064], ["N", 0.8538, 0.1654, 0.9609], ["O", 0.8293, 0.9702, 0.9157], ["O", 0.0135, 0.0186, 0.9626], ["O", 0.5034, 0.7154, 0.7812], ["Ta", 0.7324, 0.7082, 0.6811], ["Be", 0.0212, 0.5937, 0.9007], ["Ta", 0.3154, 0.9937, 0.7854], ["Be", 0.8324, 0.4782, 0.9496], ["Be", 0.8994, 0.2779, 0.7207], ["Be", 0.9225, 0.1977, 0.7741], ["O", 0.0449, 0.4893, 0.8003], ["O", 0.342, 0.4835, 0.9162], ["Ta", 0.4606, 0.375, 0.7732], ["Ta", 0.2495, 0.6552, 0.7191], ["Be", 0.4886, 0.2639, 0.716], ["N", 0.5791, 0.3613, 0.7436], ["Be", 0.2993, 0.5101, 0.9477], ["N", 0.147, 0.3661, 0.6523], ["N", 0.1344, 0.0426, 0.9061], ["O", 0.1841, 0.8379, 0.6481]]}, "definitions": "The barrier for holes is the channel's valence edge less the insulator's, and that for electrons is the insulator's conduction edge less the channel's. By our own rule, the glass's valence edge passes over one filled level for every 20 anions, which in oxides usually puts it 0.2 to 0.7 eV under the highest, and with nitrogen can put it further. Its conduction edge passes over up to as many empty levels that are spread over fewer than ten atoms.", "run_times": ["r²SCAN and HSE06 on the channel's crystal (8 atoms): 8 s on 16 vCPUs (Intel Xeon).", "melt, quench and vibrations of the glass with PET-MAD, 6 runs (129 atoms): 2,980 to 4,821 s each on 4 vCPUs (AMD EPYC).", "r²SCAN relaxation of the glass in the DFT code, 6 runs (129 atoms): 177 to 605 s each on 16 vCPUs (AMD EPYC, Intel Xeon).", "levels of the glass in the DFT code, once with HSE06 and twice with dielectric-dependent PBE0, 6 runs (129 atoms): 220 to 922 s each on 16 vCPUs (AMD EPYC, Intel Xeon).", "melt and quench of the insulator on the channel with PET-MAD, 10 runs (300 atoms): 934 to 1,247 s each on 16 vCPUs (AMD EPYC, Intel Xeon).", "r²SCAN relaxation of the stack in the DFT code, 10 runs (396 atoms): 188 to 365 s each on 16 vCPUs (AMD EPYC, Intel Xeon)."]}